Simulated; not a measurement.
{"property": "energy of a planar fault", "host": "SiC", "host_structure": "wurtzite", "fault": "extrinsic stacking fault on (0 0 0 1)", "series": ["The extrinsic stacking fault on (0 0 0 1) in wurtzite crystals", "Planar faults in wurtzite SiC"], "definition": "The energy is the excess over the perfect crystal, for each unit of the fault's area. A negative energy means that the faulted crystal lies below the perfect one.", "method": "r²SCAN, with plane waves and PAW, in a periodic cell of 42 atoms with no vacuum, and one fault in its 53 Å. The stacking defines the structure, so none was searched for. The atoms and the cell relaxed along the normal, keeping the threefold symmetry. The plane waves faded out smoothly about a cutoff of 390 eV, with Gaussian smearing of 0.01 eV, and energies are taken to zero width. It was relaxed on 9×9×1 k-points, and its energy is on 15×15×1. The DFT code's search for lower electronic states ran on each final structure, and included magnetic ones. HSE06, PBEsol and LDA repeated it as single points on r²SCAN's structures, at 390, 390 and 390 eV. The structures were scaled by 1.000 for PBEsol and 0.994 for LDA, which brings the pure host to that functional's own volume. HSE06 took the coarser mesh, and its energies add r²SCAN's change from that to the finer one. TASK gave band edges alone. There is no spin–orbit coupling, and no vibration or temperature. Neighbours are listed out to 2.30 Å, or to 1.22 times the nearest one's distance if that is more.", "known_errors": "Against measured intrinsic, I2 and single Shockley faults in 20 semiconductors, the median error was 10% (6 mJ/m²) in r²SCAN, 11% in HSE06, 18% in PBEsol and 29% in LDA. r²SCAN missed by a factor of 1.7 to 4.6 in ZnO, where it was low, and in GaN, InN, BeO, ZnS and ZnSe, where it was high. Other stackings' energies weren't checked. Cells half as long again moved 14 faults' energies by 1.2 mJ/m² (0.5%) on average, and at most by 9 (2.5%).", "fault_energy_mJ_per_m2": {"r2SCAN": -56.9, "HSE06": -39.0, "PBEsol": -38.3, "LDA": -42.3}, "agreement": "The methods agree on the sign. They span 18.6, or 42% of their mean size.", "band_edges": {"about": "These are one-electron levels of the repeated cell, with no exciton. Each shift is from the perfect crystal's edge, aligned by the atoms' potentials midway between faults, and a narrowing over the gap means that the bands overlap. r²SCAN looked for the edges at the crystal's valleys and along lines of the plane's zone, and the other functionals took its best k-points, which are in the cell's first two reciprocal vectors. A share is a level's within 8 Å of a fault's middle, where 29% of the atoms lie. A level that the fault binds weakly or repels depends on the faults' spacing, and on the field that their steps of potential leave between them. A shift away from the gap comes from the repetition, and a lone fault has none. Against 12 measured falls of an exciton's energy at stacking faults, HSE06's narrowing had a median error of 23% (0.03 eV). It was within 15% for six of seven faults in 4H-SiC and 78% too large for the (4,1) fault, and 31 to 52% too small in GaN, ZnO and GaAs. Other boundaries' levels weren't checked. Cells half as long again moved five narrowings by 0.02 eV (14%) on average, and more than doubled 3C-SiC's, which is polar.", "HSE06": {"perfect_gap_eV": 3.16, "narrowing_eV": 0.593, "last_filled_level": {"shift_eV": 0.072, "share_near_a_fault": 0.27, "k_in_the_plane": [0.0, 0.0]}, "first_empty_level": {"shift_eV": -0.521, "share_near_a_fault": 0.98, "k_in_the_plane": [0.5, 0.0]}}, "r2SCAN": {"perfect_gap_eV": 2.659, "narrowing_eV": 0.596, "last_filled_level": {"shift_eV": 0.074, "share_near_a_fault": 0.29, "k_in_the_plane": [0.0, 0.0]}, "first_empty_level": {"shift_eV": -0.522, "share_near_a_fault": 0.98, "k_in_the_plane": [0.5, 0.0]}}, "TASK": {"perfect_gap_eV": 3.053, "narrowing_eV": 0.688, "last_filled_level": {"shift_eV": 0.088, "share_near_a_fault": 0.31, "k_in_the_plane": [0.0, 0.0]}, "first_empty_level": {"shift_eV": -0.6, "share_near_a_fault": 0.98, "k_in_the_plane": [0.5, 0.0]}}, "agreement_on_the_narrowing": "The methods agree on the sign. They span 0.095, or 15% of their mean size."}, "rise_in_an_electron's_potential_energy_across_the_fault_towards_the_cation_face_eV": {"r2SCAN": -0.382, "HSE06": -0.383, "PBEsol": -0.375, "LDA": -0.376}, "at_the_fault_r2SCAN": {"energy_for_each_cell_of_the_plane_meV": -29.1, "area_of_that_cell_ang2": 8.19, "on_the_coarser_mesh_mJ_per_m2": -56.9, "expansion_along_the_normal_ang": -0.024, "before_relaxing_mJ_per_m2": -54.2, "layers_by_cubic_or_hexagonal_stacking": "hhhhhhhhhccchhhhhhhhh", "nearest_inequivalent_atoms": [{"element": "C", "height_ang": -4.09, "stacking": "hexagonal", "neighbours_ang": "3 Si at 1.882, 1 Si at 1.897", "bader_charge_e": -2.89}, {"element": "Si", "height_ang": -3.47, "stacking": "cubic", "neighbours_ang": "3 C at 1.882, 1 C at 1.892", "bader_charge_e": 2.9}, {"element": "C", "height_ang": -1.57, "stacking": "cubic", "neighbours_ang": "3 Si at 1.882, 1 Si at 1.892", "bader_charge_e": -2.89}, {"element": "Si", "height_ang": -0.95, "stacking": "cubic", "neighbours_ang": "3 C at 1.882, 1 C at 1.893", "bader_charge_e": 2.89}, {"element": "C", "height_ang": 0.94, "stacking": "cubic", "neighbours_ang": "3 Si at 1.882, 1 Si at 1.893", "bader_charge_e": -2.89}, {"element": "Si", "height_ang": 1.57, "stacking": "cubic", "neighbours_ang": "3 C at 1.882, 1 C at 1.892", "bader_charge_e": 2.89}, {"element": "C", "height_ang": 3.46, "stacking": "cubic", "neighbours_ang": "3 Si at 1.884, 1 Si at 1.892", "bader_charge_e": -2.89}, {"element": "Si", "height_ang": 4.09, "stacking": "hexagonal", "neighbours_ang": "3 C at 1.884, 1 C at 1.897", "bader_charge_e": 2.89}]}, "perfect_crystal_r2SCAN": {"space_group": "P6_3mc (186)", "unstrained_cell_to_which_the_indices_refer": {"a_ang": 3.075, "b_ang": 3.075, "c_ang": 5.048, "alpha": 90.0, "beta": 90.0, "gamma": 120.0}, "bulk_modulus_at_fixed_shape_and_sites_GPa": 227, "unstrained_gap_eV": 2.66, "atoms": [{"element": "C", "neighbours_ang": "3 Si at 1.883, 1 Si at 1.897", "bader_charge_e": -2.9}, {"element": "Si", "neighbours_ang": "3 C at 1.883, 1 C at 1.897", "bader_charge_e": 2.9}]}, "structure_r2SCAN": {"space_group": "P3m1 (156)", "cell_ang": [[3.075, 0.0, 0.0], [1.538, 2.663, 0.0], [0.0, 0.0, 52.983]], "atoms_ang": ["Si 0.000 0.000 0.013", "C 0.000 0.000 1.909", "Si 1.538 0.888 2.537", "C 1.538 0.888 4.433", "Si 0.000 0.000 5.061", "C 0.000 0.000 6.957", "Si 1.538 0.888 7.585", "C 1.538 0.888 9.482", "Si 0.000 0.000 10.110", "C 0.000 0.000 12.006", "Si 1.538 0.888 12.634", "C 1.538 0.888 14.530", "Si 0.000 0.000 15.158", "C 0.000 0.000 17.054", "Si 1.538 0.888 17.682", "C 1.538 0.888 19.578", "Si 0.000 0.000 20.206", "C 0.000 0.000 22.103", "Si 1.538 0.888 22.725", "C 1.538 0.888 24.617", "Si 3.075 1.776 25.241", "C 3.075 1.776 27.134", "Si 0.000 0.000 27.757", "C 0.000 0.000 29.649", "Si 1.538 0.888 30.278", "C 1.538 0.888 32.175", "Si 0.000 0.000 32.802", "C 0.000 0.000 34.698", "Si 1.538 0.888 35.326", "C 1.538 0.888 37.222", "Si 0.000 0.000 37.850", "C 0.000 0.000 39.746", "Si 1.538 0.888 40.374", "C 1.538 0.888 42.271", "Si 0.000 0.000 42.899", "C 0.000 0.000 44.795", "Si 1.538 0.888 45.423", "C 1.538 0.888 47.319", "Si 0.000 0.000 47.947", "C 0.000 0.000 49.843", "Si 1.538 0.888 50.471", "C 1.538 0.888 52.367"]}, "run_times": ["r²SCAN relaxation of the perfect crystal, in the DFT code (4 atoms): 8 s on 8 vCPUs (AMD EPYC).", "r²SCAN relaxation of a fault, with single points of it and of the perfect crystal, in the DFT code (42 atoms): 90 s on 16 vCPUs (Intel Xeon 6975P-C).", "HSE06 single points on r²SCAN's structures, in the DFT code (42 atoms): 347 s on 16 vCPUs (Intel Xeon).", "PBEsol search for the perfect crystal's volume, in the DFT code (4 atoms): 11 s on 8 vCPUs (Intel Xeon).", "PBEsol single points on r²SCAN's structures, in the DFT code (42 atoms): 68 s on 16 vCPUs (Intel Xeon Platinum 8259CL).", "LDA search for the perfect crystal's volume, in the DFT code (4 atoms): 10 s on 8 vCPUs (Intel Xeon).", "LDA single points on r²SCAN's structures, in the DFT code (42 atoms): 26 s on 16 vCPUs (AMD EPYC).", "TASK single points on r²SCAN's structures, in the DFT code (42 atoms): 86 s on 16 vCPUs (Intel Xeon 6975P-C)."]}